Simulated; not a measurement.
{"formula": "La3Fe2Si7", "space_group": "Cmmm", "property": "plasma frequency and Fermi velocity", "method": {"name": "r²SCAN", "program": "The DFT code and BoltzTraP2 26.3.1", "known_error": "In our tests on 28 metals, its plasma frequencies missed the measured ones by 13% in the median and were mostly too high, most of all in the magnets Fe and FeSn, at 1.7 and 2.6 times the measured."}, "notes": ["BoltzTraP2 interpolated the bands from 2736 irreducible k-points. The sums over the Fermi surface are at 300 K, without spin–orbit coupling. The plasma frequency is Drude's, unscreened. All electrons are taken to have one mean free path λ, which isn't calculated. Correlations that make electrons heavier are left out.", "These are the figures of the magnetic order that is given, and can change much with that order.", "The remaining notes are on the crystal's structure and ground state.", "r²SCAN puts the magnetic metals Cr, Fe and Co too low in energy beside many of their compounds, so one that has been made can seem unstable, most of all where that element is among its competing phases.", "r²SCAN can give a metal moments that are too large, or that the real one lacks, and can choose the wrong order."], "values": {"plasma_frequency_eV": 2.25, "rms_fermi_velocity_1e5_m_per_s": 3.11, "resistivity_times_mean_free_path_1e-16_ohm_m2": 34.0, "lowest_plasma_frequency_eV": 1.46, "highest_plasma_frequency_eV": 2.82, "resistivity_times_mean_free_path_along_best_axis_1e-16_ohm_m2": 23.8, "resistivity_times_mean_free_path_along_worst_axis_1e-16_ohm_m2": 59.9}, "structure": {"cell": {"a": 4.171, "b": 25.448, "c": 4.283}, "sites": [["La", "2a", 0, 0, 0], ["La", "4j", 0, 0.3158, 0.5], ["Fe", "4i", 0, 0.1263, 0], ["Si", "2c", 0.5, 0, 0.5], ["Si", "4i", 0, 0.2205, 0], ["Si", "4i", 0, 0.4103, 0], ["Si", "4j", 0, 0.0894, 0.5]], "relaxed_in": "r²SCAN", "starting_structure": "a guess, made by putting other elements into a structure that a learned potential had relaxed, and scaling its cell"}, "ground_state": {"method": "r²SCAN", "program": "dft", "energy_above_hull_meV_per_atom": 156, "magnetic_order": "antiferromagnetic"}, "notes_on_the_results": {"notes": ["The plasma frequency is 2.82 eV along a, 2.25 along c and 1.46 along b, with a root mean square of 2.25. On their own k-mesh, these sums have 0.38 states per eV and atom at the Fermi level.", "The resistivity times λ is 23.8 × 10⁻¹⁶ Ω m² along a, 33.8 along c and 59.9 along b, with a harmonic mean of 34.0."]}, "run_times": {"this_property": ["r²SCAN single point with band energies, 16 runs (24 atoms, 189 k-points, spin-polarised): from 49 s (bands at 55 k-points) to 4.6 min (bands at 456 k-points) on 16 vCPUs (AMD EPYC), summing to 50 min.", "BoltzTraP2, band interpolation and Boltzmann transport, 5 runs (24 atoms, 18 bands): from 3 s (55 irreducible k-points) to 37 s (2,736 irreducible k-points) on 4 vCPUs (Intel Xeon), summing to 54 s.", "Together these used 13 vCPU-hours."]}}